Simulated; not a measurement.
{"formula": "Hf3TiZn8", "space_group": "P3m1", "property": "magnetic ground state among collinear orders", "method": {"name": "r²SCAN", "program": "dft", "known_error": "On metals with no moment on V to Ni or in an f shell in our tests, it told rightly whether a magnet has a net moment or is an antiferromagnet in 4 of 7, gave moments to 7 of 18 that have no magnetic order, and made weak magnets' moments several times too large. Its competing phases and elements may have used any of our builds. Put on one zero, their energies agreed within 0.13 meV per atom in nine of ten, but about one magnetic run in fifty ended in another state."}, "notes": ["The moments are spins alone, and a site's is that within a sphere whose radius is about 0.4 of its atom's shortest bond.", "A label such as Hf1 counts that element's sites, in the structure's order.", "The values with spin–orbit coupling rest on a further run, with no atom moved and the spins started along c. All the others leave it out.", "r²SCAN can give a metal moments that are too large, or that the real one lacks, and can choose the wrong order."], "caution": "Some of these results are doubtful; see the notes after them.", "structure": {"cell": {"a": 5.14, "c": 8.283}, "sites": [["Hf", "1a", 0, 0, 0], ["Hf", "1a", 0, 0, 0.3715], ["Hf", "1b", "1/3", "2/3", 0.5115], ["Ti", "1b", "1/3", "2/3", 0.8737], ["Zn", "1c", "2/3", "1/3", 0.4402], ["Zn", "1c", "2/3", "1/3", 0.9384], ["Zn", "3d", 0.4949, 0.5051, 0.1879], ["Zn", "3d", 0.8381, 0.1619, 0.6899]], "relaxed_in": "r²SCAN", "starting_structure": "a calculated one from the Alexandria database"}, "values": {"magnetic_order": "antiferromagnetic", "kind_of_order_is_decided_in_this_method": false, "net_moment_μB_per_formula_unit": 0.0, "site_moments_μB": {"Hf1": [0.48, -0.48], "Hf2": [0.52, -0.52], "Hf3": [0.24, -0.24], "Ti": [1.42, -1.42]}, "with_spin_orbit": {"sizes_of_spin_moments_μB": {"Hf": {"from": 0.23, "to": 0.52}, "Ti": 1.43}}, "without_it_on_the_same_k_points": {"sizes_of_spin_moments_μB": {"Hf": {"from": 0.24, "to": 0.53}, "Ti": 1.44}}, "list_of_orders": [{"order": "the ground state's order (spins opposed in all of the Hf3–Ti pairs at 3.02 Å, none of the Hf1–Hf2 pairs at 3.08 Å, none of the Hf1–Ti pairs at 3.15 Å and none at 6.03 Å)", "energy_meV_per_magnetic_atom": -4.3}, {"order": "parallel spins", "energy_meV_per_magnetic_atom": 0}, {"order": "spins opposed in none of the Hf3–Ti pairs at 3.02 Å, all of the Hf1–Hf2 pairs at 3.08 Å, none of the Hf1–Ti pairs at 3.15 Å and none at 6.03 Å", "energy_meV_per_magnetic_atom": 35}]}, "ground_state": {"method": "r²SCAN", "program": "dft", "energy_above_hull_meV_per_atom": 0}, "notes_on_the_results": {"notes": ["By their coarse meshes of k-points, the list's energies can be several meV off.", "The magnetic order is undecided, since the lowest states are too close to rank with confidence. One of them has a net moment of 4.3 μB per formula unit, and the values are for another. Spins are parallel out to 5.14 Å, and opposed in all of the Ti–Ti pairs at 8.28 Å and in none at 8.90 Å. The spins form alternating (001) layers, 8.3 Å apart.", "This is the lowest state found from 18 collinear starts. The list's distances and energies, per Ti, are from rougher runs with fewer k-points, on the structure relaxed from parallel spins. With the two compared states relaxed and with the full k-points, this state lies 1.4 meV per Ti below parallel spins. The list leaves out further states, from +71 up."]}}